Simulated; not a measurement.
{"property": "segregation of a dopant, solute or vacancy to a planar fault", "host": "Ru", "host_structure": "hcp", "fault": "I1 stacking fault on (0 0 0 1)", "guest": "Nb on a site of Ru", "series": ["Guests on sites of Ru at the I1 stacking fault on (0 0 0 1) in hcp Ru"], "definition": "A segregation energy is that of the cell with the guest at a site, less that with it at the reference, 10.7 Å from the fault's middle. A negative one means that the fault binds the guest.", "method": "r²SCAN, with plane waves and PAW, in a fixed periodic cell of 132 sites, in which the faults lie 23 Å apart and the guest 9.4 Å from its images. The learned potential PET-MAD, which knows no charge, relaxed 15 starts, with the guest or its neighbours pushed off each site. r²SCAN relaxed every atom, from each ideal site, keeping each start's symmetry. The plane waves faded out smoothly about a cutoff of 450 eV, with Gaussian smearing of 0.2 eV, and energies are taken to zero width. It was relaxed on 4×4×1 k-points, and its energy is on 7×7×2. The DFT code's search for lower electronic states ran on each final structure, on the coarser mesh, and included magnetic ones. PBEsol and RPBE repeated the main sites as single points on r²SCAN's structures, at 360 and 360 eV. The structures were scaled by 0.996 for PBEsol and 1.011 for RPBE, which brings the pure host to that functional's own volume. There is no spin–orbit coupling, and no vibration or temperature. Neighbours are listed out to 3.22 Å, or to 1.22 times the nearest one's distance if that is more.", "known_errors": "No segregation energy has been checked directly. The changes that they imply in an intrinsic fault's energy missed their check against four measured alloys of Cu and Ag, with 5 to 10% of solute: all fell, as measured, but the median error was 75% (8 mJ/m²), and the three of Cu fell too far. Wider or longer cells, or denser k-meshes, moved the energies of ten substitutional solutes in nonmagnetic elemental metals by 0.005 eV (5%) on average, and at most by 0.02. Larger cells weren't tried in compounds. A search with three times the starts and no symmetry changed one of 13 cases drawn at random, none of them an interstitial, by over 0.01 eV. That was Ni in TiN, by 0.06, which can leave its site in several directions. A metal's expansion is an estimate, corrected by the finer mesh's stress and a guessed stiffness, and can differ by 0.05 Å from its relaxed structure's.", "segregation_energy_on_the_site_nearest_the_fault's_middle_eV": {"r2SCAN": -0.179, "PBEsol": -0.169, "RPBE": -0.155}, "agreement": "The methods agree on the sign. They span 0.024, or 14% of their mean size.", "sites": [{"height_ang": 0.0, "segregation_energy_eV": {"r2SCAN": -0.179, "PBEsol": -0.169, "RPBE": -0.155}, "r2SCAN": {"without_the_guest": {"stacking": "cubic", "neighbours_ang": "6 Ru at 2.673, 6 Ru at 2.704", "bader_charge_e": -0.01}, "neighbours_ang": "4 Ru at 2.698, 2 Ru at 2.703, 6 Ru at 2.752", "move_off_the_site_ang": 0.0, "bader_charge_e": 1.3, "segregation_on_the_coarser_mesh_eV": -0.185}}, {"height_ang": -2.17, "segregation_energy_eV": {"r2SCAN": -0.084, "PBEsol": -0.078, "RPBE": -0.075}, "r2SCAN": {"without_the_guest": {"stacking": "hexagonal", "neighbours_ang": "3 Ru at 2.622, 3 Ru at 2.673, 6 Ru at 2.704", "bader_charge_e": 0.0}, "neighbours_ang": "3 Ru at 2.666, 3 Ru at 2.718, 6 Ru at 2.729", "move_off_the_site_ang": 0.02, "bader_charge_e": 1.32, "segregation_on_the_coarser_mesh_eV": -0.108}}, {"height_ang": -4.28, "segregation_energy_eV": {"r2SCAN": -0.015}, "r2SCAN": {"without_the_guest": {"stacking": "hexagonal", "neighbours_ang": "3 Ru at 2.622, 3 Ru at 2.643, 6 Ru at 2.704", "bader_charge_e": 0.01}, "neighbours_ang": "3 Ru at 2.644, 3 Ru at 2.693, 6 Ru at 2.729", "move_off_the_site_ang": 0.02, "bader_charge_e": 1.32, "segregation_on_the_coarser_mesh_eV": -0.025}}, {"height_ang": -8.55, "segregation_energy_eV": {"r2SCAN": 0.014}, "r2SCAN": {"without_the_guest": {"stacking": "hexagonal", "neighbours_ang": "3 Ru at 2.641, 3 Ru at 2.649, 6 Ru at 2.704", "bader_charge_e": 0.0}, "neighbours_ang": "1 Ru at 2.671, 5 Ru at 2.679, 6 Ru at 2.731", "move_off_the_site_ang": 0.01, "bader_charge_e": 1.31, "segregation_on_the_coarser_mesh_eV": 0.005}}, {"height_ang": -10.68, "role": "the reference", "stands_at_eV": 0.0, "r2SCAN": {"without_the_guest": {"stacking": "hexagonal", "neighbours_ang": "6 Ru at 2.640, 6 Ru at 2.704", "bader_charge_e": 0.0}, "neighbours_ang": "1 Ru at 2.668, 4 Ru at 2.675, 1 Ru at 2.680, 6 Ru at 2.730", "move_off_the_site_ang": 0.01, "bader_charge_e": 1.31}}], "change_in_the_fault's_energy_for_each_percent_of_those_sites_mJ_per_m2": {"about": "It's an estimate for dilute guests spread at random, with no segregation. One part sums the energies on the 5 atomic planes of Ru nearest the fault, and is uncertain by about 1.8, from the reference alone. The other is from the fault's own stress, as each per cent changes the lattice by +0.1%, taken as alike along all axes.", "r2SCAN": -8.1, "its_parts": {"from_the_sites": -9.5, "from_the_lattice": 1.4}}, "relaxation_volume_at_the_reference_from_the_cell's_pressure_r2SCAN_ang3": 4.0, "clean_fault_r2SCAN": {"energy_mJ_per_m2": 353, "expansion_along_the_normal_ang": 0.04, "volume_for_each_site_ang3": 13.52}, "perfect_crystal_r2SCAN": {"space_group": "P6_3/mmc (194)", "unstrained_cell_to_which_the_indices_refer": {"a_ang": 2.704, "b_ang": 2.704, "c_ang": 4.263, "alpha": 90.0, "beta": 90.0, "gamma": 120.0}, "bulk_modulus_at_fixed_shape_and_sites_GPa": 338}, "structures_r2SCAN": {"about": "The atoms are those nearest the guest, in Å from it, with z along the fault's normal.", "cell_ang": [[8.113, -4.684, 0.0], [0.0, 9.368, 0.0], [-1.352, 0.781, 23.483]], "at_a_height_of_0.0_ang": ["Nb 0.000 0.000 0.000", "Ru 0.004 1.576 -2.190", "Ru 1.363 0.791 2.190", "Ru -1.363 -0.791 -2.190", "Ru -0.004 -1.576 2.190", "Ru -1.371 0.792 2.191", "Ru 1.371 -0.792 -2.191", "Ru 2.751 0.001 0.001", "Ru 1.375 -2.383 0.001", "Ru -2.751 -0.001 -0.001", "Ru -1.375 2.383 -0.001", "Ru 1.377 2.385 0.000", "Ru -1.377 -2.385 0.000", "Ru 2.693 -1.555 2.168", "Ru -2.693 1.555 -2.168", "Ru -0.004 3.119 2.168", "Ru 2.703 1.556 -2.168", "Ru -2.703 -1.556 2.168", "Ru 0.004 -3.119 -2.168", "Ru 0.007 -0.004 -4.274", "Ru -0.007 0.004 4.274", "Ru 1.345 -3.899 2.179", "Ru -1.345 3.899 -2.179", "Ru 1.355 3.900 -2.179", "Ru 2.700 3.123 2.179", "Ru -2.700 -3.123 -2.179", "Ru -1.355 -3.900 2.179", "Ru 2.709 -3.124 -2.178", "Ru 4.060 -0.784 -2.178", "Ru -4.060 0.784 2.178"], "at_the_reference": ["Nb 0.000 0.000 0.000", "Ru -1.364 0.788 2.154", "Ru 1.376 0.788 2.153", "Ru 0.005 -1.586 2.153", "Ru 1.364 0.793 -2.162", "Ru -0.004 -1.578 -2.162", "Ru -1.372 0.792 -2.161", "Ru 1.358 2.368 -0.005", "Ru 2.730 -0.008 -0.005", "Ru -1.371 -2.360 -0.005", "Ru 1.372 -2.360 -0.005", "Ru -2.730 -0.008 -0.006", "Ru -1.358 2.368 -0.006", "Ru -2.695 -1.563 2.124", "Ru 0.006 3.116 2.124", "Ru 2.697 -1.557 -2.134", "Ru -2.704 -1.557 -2.133", "Ru 2.707 -1.563 2.125", "Ru -0.003 3.120 -2.133", "Ru -0.009 0.005 -4.253", "Ru 0.005 -0.003 4.254", "Ru -4.051 0.780 2.131", "Ru -2.701 3.118 2.131", "Ru 4.053 0.786 -2.140", "Ru 1.346 -3.903 -2.140", "Ru 1.355 -3.908 2.131", "Ru -2.710 3.124 -2.141", "Ru 4.056 2.341 -0.006", "Ru 0.000 -4.683 -0.006", "Ru -4.055 2.341 -0.006"]}, "run_times": ["r²SCAN relaxation of the perfect crystal, in the DFT code (2 atoms): 19 s on 8 vCPUs (AMD EPYC).", "r²SCAN relaxation of a fault, with single points of it and of the perfect crystal, in the DFT code (11 atoms): 214 s on 16 vCPUs (AMD EPYC).", "a search of a guest's sites and forms on the learned potential PET-MAD (132 atoms): 42 s on 16 vCPUs (AMD EPYC).", "r²SCAN runs of the wide cell without a guest, in the DFT code, 2 runs (132 atoms): 104 to 324 s each on 16 vCPUs (AMD EPYC).", "r²SCAN relaxation and single point of a guest at one site, in the DFT code, 5 runs (132 atoms): 1,406 to 1,997 s each on 16 vCPUs (AMD EPYC).", "PBEsol search for the perfect crystal's volume, in the DFT code (2 atoms): 7 s on 8 vCPUs (AMD EPYC).", "PBEsol single points on r²SCAN's structures, in the DFT code, 3 runs (132 atoms): 491 to 1,109 s each on 16 vCPUs (AMD EPYC).", "RPBE search for the perfect crystal's volume, in the DFT code (2 atoms): 9 s on 8 vCPUs (AMD EPYC).", "RPBE single points on r²SCAN's structures, in the DFT code, 3 runs (132 atoms): 495 to 1,063 s each on 16 vCPUs (AMD EPYC)."]}